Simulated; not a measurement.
{"formula": "Y2NiRh4As3", "space_group": "P-4m2", "property": "magnetic ground state among collinear orders", "method": {"name": "r²SCAN", "program": "dft", "known_error": "On metals of V to Ni other than oxides and halides in our tests, it told rightly whether a magnet has a net moment or is an antiferromagnet in 82 of 96, made strong magnets' net moments 14% too large on average, and gave moments to 13 of 22 that have no magnetic order. Its competing phases and elements may have used any of our builds. Put on one zero, their energies agreed within 0.13 meV per atom in nine of ten, but about one magnetic run in fifty ended in another state."}, "notes": ["The moments are spins alone, and a site's is that within a sphere whose radius is about 0.4 of its atom's shortest bond.", "A label such as Rh2 counts that element's sites, in the structure's order.", "Moments that are too large can reverse the polarisation's sign, as they do in iron.", "In our tests r²SCAN made most magnetic metals' net moments too large, a few by over half. A weak moment can be several times too large, and even a large one may not be real."], "caution": "Some of these results are doubtful; see the notes after them.", "structure": {"cell": {"a": 4.114, "c": 10.063}, "sites": [["Y", "2g", 0, 0.5, 0.2414], ["Ni", "1a", 0, 0, 0], ["Rh", "1c", 0.5, 0.5, 0.5], ["Rh", "1d", 0, 0, 0.5], ["Rh", "2g", 0, 0.5, 0.8735], ["As", "1b", 0.5, 0.5, 0], ["As", "2g", 0, 0.5, 0.6399]], "relaxed_in": "r²SCAN", "starting_structure": "a calculated one from the Alexandria database"}, "values": {"magnetic_order": "ferromagnetic", "kind_of_order_is_decided_in_this_method": false, "net_moment_μB_per_formula_unit": 0.71, "magnetisation_T": 0.048, "site_moments_μB": {"Ni": 0.59, "Rh2": -0.05, "Rh3": 0.14}, "spin_polarisation_at_fermi_level_percent": -31, "list_of_orders": [{"order": "parallel spins", "energy_meV_per_magnetic_atom": 0}, {"order": "spins opposed in none of the Ni–Ni pairs at 4.11 Å and all at 10.06 Å", "energy_meV_per_magnetic_atom": 1.8}, {"order": "spins opposed in 1/4 of the Ni–Ni pairs at 4.11 Å and none at 10.06 Å (0.5 μB on Ni)", "energy_meV_per_magnetic_atom": 14.5}, {"order": "spins opposed in half of the Ni–Ni pairs at 4.11 Å and all at 10.06 Å (0.4 μB on Ni)", "energy_meV_per_magnetic_atom": 23}]}, "ground_state": {"method": "r²SCAN", "program": "dft", "energy_above_hull_meV_per_atom": 53}, "notes_on_the_results": {"notes": ["By their coarse meshes of k-points, the list's energies can be several meV off.", "The polarisation is averaged over about 0.1 eV, and is negative since it favours the minority spin.", "The magnetic order is undecided, since the lowest states are too close to rank with confidence. One of them has opposed spins and no net moment, and the values are for another.", "No state is clearly lower than this one, of those found from eight collinear starts. The list's distances and energies, per Ni, are from rougher runs with fewer k-points, on the structure relaxed from parallel spins. With the full k-points, and relaxed only where that promised a gain, the best other state lies 0.2 meV per Ni lower. That is so slight that parallel spins are shown by convention. The list leaves out further states, from +23 up."]}}